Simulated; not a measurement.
{"material": "amorphous SiO₂/largely crystalline HfO₂ with an oxide layer of 75% Ta and 25% P", "family": "dipole layers between amorphous silica and largely crystalline hafnia", "design": {"dopant": "Ta", "codopant": "P", "share": 25}, "added_cations_1e14_per_cm2": {"P": 1.81, "Ta": 5.44}, "method": "Learned potentials made this structure. NEP89 quenched the two films, and PET-MAD relaxed them, and then, with every mass set to 25 u, melted the middle of the stack at 5000 K, held it at 3200 K for 4.5 ps, cooled it to 1400 K in 9 ps and then to 100 K, and relaxed it. r²SCAN at 500 eV (PAW, Γ point, dipole correction) then relaxed it for up to 12 steps, towards 0.12 eV/Å. Atoms tagged 0 stayed where the potentials put them, and those tagged 2 moved as one body. The undoped stacks' and crystalline oxides' values were calculated beforehand in the DFT code, with the same PAW files. A threshold shift is the vacuum step of a blank, which is the same stack with a layer of HfO₂, less this stack's. In trials with P alone, no chain of bonds joined the silica to the hafnia in 3 of 16 cells. The shift of such a cell is that of two separate faces with the oxide between them, and not of a bonded gate stack.", "check_against_measurements": "This method missed its check: for six elements, differences between mean shifts were 0.32 V off, where 0.25 was allowed and predicting no change gives 0.44. That supports a large change's direction, and not its size. The other quantities are unchecked.", "limits": "There is no silicon channel, gate metal or fixed charge, and the layer was put at the interface by hand. The potentials have no explicit long-range electrostatics. PET-MAD's energies favour large dipoles more than r²SCAN's do, so it probably exaggerates differences between layers. The slab's free faces can set its gap. The melt's height is fixed by an assumed volume for each oxide, which the added thickness mostly repeats.", "note": "This is one small glass. Its step scatters from glass to glass by 0.6 to 1.2 V, depending on the layer, so only the mean of many is a prediction. A state's shares are as the DFT code divides it among the atoms, and another division would give other shares.", "zero_of_the_shifts": "The blank only adds HfO₂ to HfO₂, which should shift nothing, yet its vacuum step lies 0.26 ± 0.05 V from that of the stack with no layer, for an unknown cause. So the zero of these shifts is unsure by about that much, and those from the blank were mostly more negative than the measured ones. This layer's mean shift is negative from the blank and positive from the stack with no layer, so the calculation doesn't show which way it moves a threshold.", "threshold_shift_of_all_cells_V": {"mean": -0.209, "standard_error": 0.077, "cells": 125, "mean_from_the_stack_with_no_layer": 0.042}, "r2SCAN": {"vacuum_step_hafnia_less_silica_eV": -1.603, "slab_gap_eV": 3.867, "highest_filled_state_shares": {"Si": 0.0, "O": 0.95, "Hf": 0.0, "P": 0.04, "Ta": 0.01}, "lowest_empty_state_shares": {"Si": 0.0, "O": 0.38, "Hf": 0.32, "P": 0.0, "Ta": 0.3}, "threshold_shift_V": 0.076, "largest_force_left_eV_per_angstrom": 0.088, "dopants": {"P": {"effective_coordination_number": 3.9, "oxygen_bond_angstrom": 1.54, "share_of_its_oxygens_on_Si": 0.25, "share_of_its_oxygens_on_Hf": 0.38}, "Ta": {"effective_coordination_number": 5.16, "oxygen_bond_angstrom": 1.948, "share_of_its_oxygens_on_Si": 0.11, "share_of_its_oxygens_on_Hf": 0.67}}, "Si_O_Si_bridges": 45, "oxygens_on_one_Si": 6, "O_O_bonds": 0}, "structure_from_the_learned_potentials": {"cell_angstrom": [10.5, 10.5, 30.0], "elements": "Si Si O O Si O Si O Si Si O O O O O O Si O O Si O O Si O O O O O Si O O O O Si O O Si Si O O Si O Si Si O O Si Si O O O O O O Si O O O O O O O Si O O Si O Si Si O O Si O O O Hf Hf O Hf Hf O Hf Hf O O O O O O Hf O O O O O O O O O Hf Hf O O O Hf Hf O O O Hf O O O O Hf O Hf O O Hf Hf O Hf Hf Hf Hf O O O O O Hf O Hf O O O O O Hf O O O Hf O O O O P O O O O O O O Ta O Ta O O Ta P Ta Ta O O O O O Ta O", "tags": "1010111100011110001000011011000000011001111000111010100111000110000100011122122211121221221112212221211211121222212111221211212111222211212111221111111111111111111111111111", "positions_angstrom": [[0.475, 4.949, 10.86], [3.743, 7.962, 6.178], [8.904, 7.479, 13.391], [6.683, 7.696, 8.073], [9.87, 7.431, 12.099], [1.245, 7.909, 9.439], [6.326, 9.781, 11.926], [2.705, 5.602, 9.129], [7.82, 4.75, 7.231], [2.595, 2.684, 7.508], [5.491, 1.182, 6.344], [0.544, 8.596, 12.102], [4.27, 6.481, 11.965], [5.09, 10.457, 12.732], [6.049, 9.881, 10.333], [7.615, 5.301, 8.75], [2.109, 6.927, 8.488], [10.08, 1.79, 8.344], [6.367, 6.602, 10.52], [6.416, 6.373, 8.958], [4.412, 10.348, 8.306], [3.906, 3.559, 7.827], [4.159, 0.345, 6.77], [8.134, 10.141, 14.742], [6.283, 8.277, 12.434], [9.396, 4.462, 7.068], [3.849, 4.33, 13.176], [4.19, 1.162, 10.647], [6.806, 7.455, 6.461], [1.114, 6.364, 7.356], [6.284, 1.548, 8.841], [2.072, 2.208, 8.944], [2.573, 7.153, 5.326], [4.028, 4.717, 8.948], [5.128, 5.672, 8.295], [0.217, 3.359, 10.49], [10.158, 7.423, 9.358], [6.64, 1.864, 7.276], [7.368, 5.939, 6.206], [1.993, 5.029, 11.444], [0.804, 10.221, 11.952], [10.255, 5.831, 12.048], [8.698, 0.393, 13.44], [9.496, 8.738, 6.533], [3.752, 9.564, 5.878], [1.523, 3.654, 6.834], [3.788, 0.74, 12.184], [0.588, 1.989, 9.631], [4.331, 4.276, 10.488], [0.493, 5.216, 5.138], [6.654, 5.901, 13.14], [6.892, 3.44, 6.998], [2.393, 10.42, 12.243], [9.544, 8.254, 8.094], [1.056, 6.641, 5.764], [10.444, 5.788, 9.541], [9.217, 7.789, 10.627], [0.538, 0.644, 10.586], [3.296, 7.754, 7.742], [2.926, 1.389, 6.617], [8.011, 1.134, 6.878], [10.265, 0.283, 13.071], [3.562, 5.032, 11.741], [10.473, 7.84, 5.581], [5.292, 7.533, 5.846], [9.605, 1.288, 6.85], [10.063, 10.273, 6.468], [5.222, 0.519, 9.54], [0.107, 3.94, 6.13], [7.954, 8.522, 5.991], [10.096, 2.412, 5.742], [5.874, 6.784, 12.037], [6.897, 4.358, 17.705], [5.818, 9.314, 20.982], [1.92, 4.033, 23.045], [8.64, 0.532, 24.427], [7.049, 2.388, 18.718], [4.638, 7.538, 22.851], [3.393, 0.534, 24.436], [6.054, 2.283, 23.326], [5.91, 6.116, 21.207], [1.603, 9.372, 19.546], [6.791, 10.089, 16.202], [9.891, 4.036, 22.84], [3.105, 0.166, 18.955], [9.89, 0.535, 22.844], [4.689, 2.287, 24.803], [0.21, 0.618, 19.233], [4.639, 0.538, 22.848], [0.807, 5.784, 23.326], [0.449, 5.683, 21.242], [3.959, 3.239, 15.368], [7.972, 0.646, 19.556], [9.888, 7.535, 22.841], [1.919, 7.536, 23.046], [0.577, 9.601, 21.256], [9.937, 2.286, 24.801], [7.497, 9.285, 24.85], [7.497, 5.78, 24.855], [9.614, 8.036, 17.524], [6.054, 9.284, 23.328], [3.21, 5.591, 20.724], [5.325, 6.753, 18.812], [2.246, 2.284, 24.862], [9.523, 7.199, 20.796], [7.137, 9.311, 19.384], [4.142, 5.661, 16.74], [2.248, 9.285, 24.861], [3.693, 2.208, 20.754], [3.392, 7.534, 24.438], [7.169, 0.534, 23.035], [4.639, 4.041, 22.851], [1.919, 0.534, 23.048], [0.134, 7.867, 19.332], [0.806, 2.284, 23.33], [5.537, 0.82, 19.07], [6.807, 5.443, 19.528], [0.893, 2.497, 21.319], [9.938, 9.28, 24.801], [8.643, 7.53, 24.427], [9.85, 3.826, 20.674], [7.496, 2.282, 24.85], [4.314, 0.28, 20.658], [4.27, 7.176, 20.594], [0.805, 9.283, 23.329], [0.419, 2.347, 18.007], [7.169, 4.034, 23.036], [8.61, 9.19, 20.922], [5.848, 8.934, 17.82], [3.205, 9.03, 20.839], [7.166, 7.532, 23.043], [3.392, 4.034, 24.437], [9.938, 5.781, 24.798], [8.642, 4.031, 24.426], [2.228, 1.883, 17.208], [8.547, 5.432, 20.57], [4.689, 5.785, 24.812], [7.757, 10.489, 12.186], [2.246, 5.785, 24.857], [2.508, 3.742, 20.838], [4.939, 2.93, 17.798], [6.491, 3.575, 20.148], [4.691, 9.286, 24.807], [6.052, 5.782, 23.334], [8.849, 2.157, 21.312], [8.686, 7.208, 16.057], [6.537, 3.61, 15.05], [3.247, 8.067, 16.297], [2.032, 7.839, 17.232], [2.674, 7.718, 18.658], [7.402, 1.678, 16.663], [9.111, 3.047, 18.89], [5.871, 8.46, 15.4], [1.148, 9.164, 17.378], [9.925, 2.666, 16.337], [4.858, 0.458, 16.263], [9.504, 0.468, 20.808], [8.344, 9.574, 17.52], [5.1, 7.416, 16.767], [8.51, 1.993, 13.78], [3.67, 1.936, 13.252], [7.919, 6.291, 14.58], [3.156, 3.195, 14.037], [3.96, 1.307, 17.598], [5.366, 4.275, 16.375], [6.334, 6.084, 15.88], [1.156, 3.758, 19.253], [8.118, 7.417, 19.052], [0.964, 6.84, 16.852], [1.704, 3.277, 14.15], [8.317, 2.897, 15.369], [8.838, 4.73, 14.825]]}, "structure_after_r2SCAN": {"cell_angstrom": [10.5, 10.5, 30.0], "elements": "Si Si O O Si O Si O Si Si O O O O O O Si O O Si O O Si O O O O O Si O O O O Si O O Si Si O O Si O Si Si O O Si Si O O O O O O Si O O O O O O O Si O O Si O Si Si O O Si O O O Hf Hf O Hf Hf O Hf Hf O O O O O O Hf O O O O O O O O O Hf Hf O O O Hf Hf O O O Hf O O O O Hf O Hf O O Hf Hf O Hf Hf Hf Hf O O O O O Hf O Hf O O O O O Hf O O O Hf O O O O P O O O O O O O Ta O Ta O O Ta P Ta Ta O O O O O Ta O", "tags": "1010111100011110001000011011000000011001111000111010100111000110000100011122122211121221221112212221211211121222212111221211212111222211212111221111111111111111111111111111", "positions_angstrom": [[0.434, 4.984, 10.853], [3.743, 7.962, 6.178], [8.868, 7.592, 13.34], [6.683, 7.696, 8.073], [9.882, 7.508, 12.087], [1.25, 7.901, 9.448], [6.323, 9.839, 11.914], [2.697, 5.592, 9.112], [7.82, 4.75, 7.231], [2.595, 2.684, 7.508], [5.491, 1.182, 6.344], [0.561, 8.671, 12.114], [4.225, 6.57, 11.892], [5.127, 10.578, 12.726], [6.023, 9.892, 10.328], [7.615, 5.301, 8.75], [2.109, 6.927, 8.488], [10.08, 1.79, 8.344], [6.373, 6.649, 10.509], [6.416, 6.373, 8.958], [4.412, 10.348, 8.306], [3.906, 3.559, 7.827], [4.159, 0.345, 6.77], [8.145, 10.3, 14.697], [6.22, 8.342, 12.433], [9.396, 4.462, 7.068], [3.772, 4.498, 13.203], [4.185, 1.203, 10.619], [6.806, 7.455, 6.461], [1.114, 6.364, 7.356], [6.284, 1.548, 8.841], [2.072, 2.208, 8.944], [2.573, 7.153, 5.326], [4.028, 4.717, 8.948], [5.128, 5.672, 8.295], [0.199, 3.389, 10.475], [10.156, 7.444, 9.358], [6.64, 1.864, 7.276], [7.368, 5.939, 6.206], [1.954, 5.071, 11.42], [0.826, 10.297, 11.967], [10.24, 5.901, 12.04], [8.695, 0.508, 13.373], [9.496, 8.738, 6.533], [3.752, 9.564, 5.878], [1.523, 3.654, 6.834], [3.812, 0.84, 12.174], [0.584, 2.015, 9.625], [4.307, 4.306, 10.507], [0.493, 5.216, 5.138], [6.612, 5.966, 13.089], [6.892, 3.44, 6.998], [2.406, 10.536, 12.286], [9.544, 8.254, 8.094], [1.056, 6.641, 5.764], [10.394, 5.809, 9.535], [9.235, 7.864, 10.621], [0.552, 0.682, 10.589], [3.296, 7.754, 7.742], [2.926, 1.389, 6.617], [8.011, 1.134, 6.878], [10.27, 0.373, 13.063], [3.521, 5.113, 11.72], [10.473, 7.84, 5.581], [5.292, 7.533, 5.846], [9.605, 1.288, 6.85], [10.063, 10.273, 6.468], [5.212, 0.534, 9.532], [0.107, 3.94, 6.13], [7.954, 8.522, 5.991], [10.096, 2.412, 5.742], [5.829, 6.856, 11.999], [6.916, 4.582, 17.574], [5.833, 9.54, 20.835], [1.968, 4.272, 22.875], [8.688, 0.771, 24.257], [7.056, 2.614, 18.596], [4.686, 7.777, 22.681], [3.441, 0.773, 24.266], [6.102, 2.523, 23.156], [5.966, 6.365, 21.052], [1.63, 9.604, 19.348], [6.745, 10.307, 16.103], [9.939, 4.275, 22.671], [3.124, 0.415, 18.793], [9.938, 0.774, 22.674], [4.737, 2.526, 24.633], [0.232, 0.862, 19.067], [4.687, 0.777, 22.679], [0.855, 6.023, 23.156], [0.498, 5.925, 21.069], [3.987, 3.338, 15.335], [7.991, 0.869, 19.42], [9.936, 7.774, 22.672], [1.967, 7.775, 22.876], [0.617, 9.827, 21.072], [9.985, 2.526, 24.631], [7.545, 9.524, 24.68], [7.545, 6.019, 24.686], [9.604, 8.255, 17.349], [6.102, 9.523, 23.158], [3.246, 5.852, 20.586], [5.328, 6.957, 18.666], [2.295, 2.524, 24.692], [9.579, 7.429, 20.629], [7.169, 9.524, 19.252], [4.104, 5.867, 16.597], [2.296, 9.524, 24.691], [3.694, 2.449, 20.558], [3.44, 7.773, 24.268], [7.217, 0.773, 22.865], [4.687, 4.281, 22.681], [1.967, 0.773, 22.878], [0.159, 8.1, 19.138], [0.854, 2.523, 23.16], [5.554, 1.062, 18.924], [6.845, 5.683, 19.382], [0.936, 2.747, 21.154], [9.986, 9.52, 24.631], [8.691, 7.77, 24.258], [9.876, 4.06, 20.504], [7.544, 2.521, 24.68], [4.334, 0.515, 20.49], [4.324, 7.42, 20.465], [0.854, 9.522, 23.16], [0.407, 2.581, 17.839], [7.217, 4.273, 22.866], [8.643, 9.419, 20.772], [5.825, 9.154, 17.713], [3.228, 9.25, 20.64], [7.214, 7.771, 22.873], [3.44, 4.273, 24.267], [9.986, 6.021, 24.628], [8.69, 4.271, 24.256], [2.205, 2.109, 17.072], [8.595, 5.665, 20.409], [4.737, 6.024, 24.643], [7.773, 10.519, 12.136], [2.294, 6.024, 24.687], [2.526, 3.998, 20.644], [4.946, 3.186, 17.721], [6.537, 3.813, 20.025], [4.739, 9.526, 24.637], [6.1, 6.021, 23.164], [8.892, 2.388, 21.15], [8.65, 7.303, 15.998], [6.542, 3.886, 14.924], [3.222, 8.311, 16.036], [2.013, 8.136, 16.981], [2.692, 7.987, 18.385], [7.342, 1.903, 16.529], [9.118, 3.273, 18.734], [5.846, 8.681, 15.298], [1.155, 9.462, 17.175], [9.887, 2.806, 16.167], [4.824, 0.675, 16.137], [9.541, 0.697, 20.642], [8.329, 9.783, 17.389], [5.038, 7.652, 16.648], [8.455, 2.118, 13.634], [3.752, 2.108, 13.158], [7.887, 6.395, 14.505], [3.165, 3.285, 14.01], [3.95, 1.578, 17.446], [5.366, 4.506, 16.28], [6.292, 6.322, 15.805], [1.148, 4.003, 19.079], [8.133, 7.637, 18.923], [0.931, 7.152, 16.602], [1.716, 3.256, 14.147], [8.289, 3.06, 15.213], [8.888, 4.874, 14.686]]}, "run_times": ["melt and quench of 2 cells with the learned potential PET-MAD, 64 runs (172 atoms): 3,131 to 8,071 s each on 4 vCPUs (AMD EPYC).", "r²SCAN relaxation, 128 runs (172 atoms): 114 to 1,486 s each on 16 vCPUs (AMD EPYC, Intel Xeon).", "HSE06 single point, 4 runs (172 atoms): 612 to 1,026 s each on 16 vCPUs (AMD EPYC, Intel Xeon)."]}